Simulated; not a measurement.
{"formula": "Co2IrPd", "space_group": "P4/mmm", "property": "optical response and colour of a metal", "method": {"name": "r²SCAN", "program": "dft", "known_error": "In our tests on 21 metals, its reflectance near 633 nm missed the measured one by 4 percentage points in the median, but by 19 to 28 in copper, TiN and AuAl₂, and in an earlier test by 38 in VN."}, "notes": ["The spectrum is that of independent particles, without local fields or spin–orbit coupling. The free electrons' damping isn't calculated, but taken as 0.1 eV. The transitions between bands are smeared by 0.1 eV, and their lifetimes, which would smooth peaks and dips, are left out.", "A reflectance is a flat surface's at normal incidence, and the colour is that of its mirror reflection in daylight. They and ε are means over polarisations. The film is free-standing and has that mean ε, and the sunlight is AM1.5G. The sphere is far smaller than the wavelength, and a value for a range is a mean over photon energy.", "These are the figures of the magnetic order that is given, and can change much with that order. The plasma energy and colour can be far off if the moments are false.", "The lowest plasmon is taken as the first energy at which ε₁ rises through zero with an ε₂ under 2, or under 5 if that zero is sharp. The strongest peak of energy loss can lie far higher. Over 8 eV ε₁ often grazes zero, so the plasmon can be many eV wide, and another zero could have counted. Its energy hasn't been tested against measurement.", "The remaining notes are on the crystal's structure and ground state.", "r²SCAN puts the magnetic metals Cr, Fe and Co too low in energy beside many of their compounds, so one that has been made can seem unstable, most of all where that element is among its competing phases.", "The magnetic orders were compared without spin–orbit coupling, which is strong on Ir, and can change which is lowest.", "r²SCAN can give a metal moments that are too large, or that the real one lacks, and can choose the wrong order."], "structure": {"cell": {"a": 2.692, "c": 7.256}, "sites": [["Co", "2g", 0, 0, 0.2447], ["Ir", "1c", 0.5, 0.5, 0], ["Pd", "1d", 0.5, 0.5, 0.5]], "relaxed_in": "r²SCAN", "starting_structure": "a calculated one from the Alexandria database"}, "values": {"unscreened_plasma_energy_of_free_electrons_eV": 6.38, "least_unscreened_plasma_energy_over_polarisations_eV": 5.4, "polarisation_of_plasmon_and_onset": "across c", "lowest_plasmon_eV": 23.52, "interband_onset_eV": null, "reflectance_percent": {"450 nm": 63, "550 nm": 68, "633 nm": 68, "650 nm": 69}, "permittivity_at_633_nm": {"ε1": -13, "ε2": 25}, "interband_ε2": {"0.5 eV": 61, "0.75 eV": 64, "1 eV": 59, "1.25 eV": 47, "1.5 eV": 37, "2 eV": 25, "3 eV": 14, "5 eV": 6.3}, "plasmonic_quality_−ε1/ε2_at_633_nm": 0.51, "colour_CIELAB": {"L*": 86, "a*": -2, "b*": 3, "C*": 4}, "sunlight_absorbed_by_an_opaque_piece_percent": 29, "daylight_through_a_10_nm_film_percent": 16, "width_of_hyperbolic_range_eV": 0.0, "absorption_of_a_small_sphere_in_water_um2_per_um3": {"400 to 700 nm": 12, "700 to 1350 nm": 3.0}, "mean_interband_ε2_from_800_to_2500_nm": 54}, "ground_state": {"method": "r²SCAN", "program": "dft", "energy_above_hull_meV_per_atom": 64, "magnetic_order": "ferromagnetic"}, "notes_on_the_results": {"notes": ["The free electrons' plasma energy is 6.38 eV (6.8 across c and 5.4 along c). The plasmon is given for light polarised across c, where the crystal conducts best. That polarisation's ε₁ first rises through zero at 9.50 eV, but with an ε₂ of 2.6 that is too damped to count as a plasmon. With such a loss a zero counts only if its width is under a fifth of its energy, and this one's width is 4.86 eV. The lowest zero that is sharp, or has little loss, is the plasmon at 23.52 eV.", "For light polarised across c, the ε₂ of the transitions between bands is already over 1 at 0.3 eV, the lowest energy that is looked at, so no onset is given. A clear window, in which it stays under 1 just above the plasmon, is looked for only where the plasmon lies under 5 eV.", "The absorption of a small sphere of it in water has no strong, clear peak between 0.5 and 5 eV, but rises to 83 μm² per μm³ by 5 eV. The sphere's plasmon needs ε₁ near −3.5 and a small ε₂.", "From 7.85 eV to 8 eV, the highest that is looked at, ε₁ is negative for one polarisation and positive for another. But to count as hyperbolic it has to be larger in size than ε₂ in both, and no such range is 0.05 eV wide. Within that stretch it comes nearest at 7.99 eV, where ε is −0.38 + 3.2i across c and 0.16 + 3.1i along c."]}, "run_times": {"this_property": ["r²SCAN single point with independent-particle optics (4 atoms, 3,888 k-points, 77 bands, k·p interpolation between the k-points, spin-polarised): 4.9 min on 4 vCPUs (Intel Xeon)."]}}